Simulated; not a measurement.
{"formula": "TlCeTe2", "space_group": "R-3m", "property": "magnetic ground state among collinear orders", "method": {"name": "r²SCAN+rVV10", "program": "dft", "known_error": "On compounds of Ce, Yb and the actinides in our tests, it told rightly whether a magnet has a net moment or is an antiferromagnet in 29 of 41, and gave moments to 30 of 43 that have no magnetic order. Its competing phases and elements may have used any of our builds. Put on one zero, their energies agreed within 0.13 meV per atom in nine of ten, but about one magnetic run in fifty ended in another state."}, "notes": ["The moments are spins alone, and a site's is that within a sphere whose radius is about 0.4 of its atom's shortest bond.", "The values with spin–orbit coupling rest on a further run, with no atom moved and the spins started along c. All the others leave it out. A small change in Ce's spin doesn't show that the coupling matters little.", "r²SCAN leaves the 4f electron of trivalent Ce at the Fermi level, which can make an insulator a metal. A partly filled 4f shell has several states in r²SCAN, and a calculation can end in one that is up to 0.1 eV per atom above the lowest.", "The nearest spins form triangles, whose three spins can't all be opposed. So a non-collinear order, which this search leaves out, may be lower.", "The moment on Ce is the spin alone, without the orbital moment, which opposes the spin and is usually larger."], "caution": "Some of these results are doubtful; see the notes after them.", "values": {"magnetic_order": "antiferromagnetic", "kind_of_order_is_decided_in_this_method": true, "net_moment_μB_per_formula_unit": 0.0, "site_moments_μB": {"Ce": [1.05, -1.05]}, "with_spin_orbit": {"sizes_of_spin_moments_μB": {"Ce": 1.04}}, "without_it_on_the_same_k_points": {"sizes_of_spin_moments_μB": {"Ce": 1.05}}, "list_of_orders": [{"order": "the ground state's order (spins opposed in 2/3 of the Ce–Ce pairs at 4.56 Å and 1/3 at 8.50 Å)", "energy_meV_per_magnetic_atom": -1.1}, {"order": "spins opposed in 2/3 of the Ce–Ce pairs at 4.56 Å and 2/3 at 8.50 Å", "energy_meV_per_magnetic_atom": -0.7}, {"order": "spins opposed in none of the Ce–Ce pairs at 4.56 Å and all at 8.50 Å", "energy_meV_per_magnetic_atom": -0.3}, {"order": "parallel spins", "energy_meV_per_magnetic_atom": 0}]}, "structure": {"cell": {"a": 4.591, "c": 24.121}, "sites": [["Tl", "3a", 0, 0, 0], ["Ce", "3b", 0, 0, 0.5], ["Te", "6c", 0, 0, 0.2411]], "relaxed_in": "r²SCAN+rVV10", "starting_structure": "a calculated one from the Open Quantum Materials Database"}, "ground_state": {"method": "r²SCAN+rVV10", "program": "dft", "energy_above_hull_meV_per_atom": 0}, "notes_on_the_results": {"notes": ["By their coarse meshes of k-points, the list's energies can be several meV off.", "Spins are opposed in 2/3 of the Ce–Ce pairs at 4.59 Å. The spins form alternating (101) layers, 3.9 Å apart.", "This is the lowest state found from nine collinear starts. The list's distances and energies, per Ce, are from rougher runs with fewer k-points, on the structure relaxed from parallel spins. With the two compared states relaxed and with the full k-points, this state lies 1.5 meV per Ce below parallel spins. The list leaves out the state without moments, which lies at +655.", "The starting structure's symmetry leaves electrons in a partly filled degenerate level, which this order's lower symmetry splits. Parallel spins weren't found with the same distortion, so the small difference between the two may hold more than a coupling of the spins.", "Spin–orbit coupling, which the search of orders leaves out, splits an f shell's levels by itself, so the real crystal may gain nothing by distorting.", "Beside the open 4f shell of trivalent Ce, the gap in r²SCAN+rVV10 usually opens at the 4f levels, and one of this size was typically a third of HSE06's in our tests."]}}